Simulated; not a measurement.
{"formula": "LiSr2SiO4F", "space_group": "P2_1/m", "property": "dielectric response", "method": {"name": "r²SCAN perturbation theory, at 0 K", "program": "dft", "known_error": "In our tests against measurements, in r²SCAN, electronic permittivities of main-group and closed-shell compounds were typically 4% too high (65 crystals), and static ones under 20 were 4% off (85, mostly measured at room temperature)."}, "notes": ["The indices and the reflectance, at normal incidence, hold well below the gap and above the vibrations, and the polarisability is by Clausius and Mossotti's relation. A single permittivity is a mean over directions, and the single index and the reflectance follow from the mean electronic permittivity. The principal indices are listed lowest first, and the birefringence is their spread.", "Tensors have x along a and y in the plane of a and b, and a Born tensor is that of the atom at its site's listed position, with a row for each direction of the field. An element's sites are numbered in the structure's order.", "The listed frequencies are harmonic, at Γ and transverse, with each degenerate set given once. Stability away from Γ wasn't calculated.", "The remaining notes are on the crystal's structure and ground state.", "The gap in r²SCAN is typically 20 to 30% too narrow, by our tests."], "structure": {"cell": {"a": 6.547, "b": 5.402, "c": 6.936, "beta": 112.52}, "sites": [["Li", "2e", 0.148, 0.25, 0.8813], ["Sr", "2e", 0.1601, 0.25, 0.3732], ["Sr", "2e", 0.6355, 0.25, 0.8996], ["Si", "2e", 0.6546, 0.25, 0.3347], ["O", "2e", 0.4032, 0.25, 0.1563], ["O", "2e", 0.6601, 0.25, 0.5693], ["O", "4f", 0.2233, 0.5069, 0.7115], ["F", "2a", 0, 0, 0]], "relaxed_in": "r²SCAN", "starting_structure": "a calculated one from the Materials Project"}, "values": {"static_permittivity": 14.8, "electronic_permittivity": 2.89, "ionic_permittivity": 11.9, "refractive_index": 1.7, "principal_refractive_indices": [1.686, 1.69, 1.722], "birefringence": 0.035, "reflectance_below_the_gap": 0.067, "electronic_polarisability_Å3_per_formula_unit": 10.4, "static_permittivity_tensor": [[14.0, 0, 2.6], [0, 18.9, 0], [2.6, 0, 11.6]], "electronic_permittivity_tensor": [[2.88, 0, -0.05], [0, 2.85, 0], [-0.05, 0, 2.93]], "born_charges_e": [{"site": "Li", "mean": 1.12, "tensor": [[1.09, 0, -0.05], [0, 1.13, 0], [-0.03, 0, 1.14]]}, {"site": "Sr1", "mean": 2.46, "tensor": [[2.63, 0, -0.02], [0, 2.36, 0], [-0.04, 0, 2.39]]}, {"site": "Sr2", "mean": 2.51, "tensor": [[2.33, 0, -0.17], [0, 2.48, 0], [-0.17, 0, 2.74]]}, {"site": "Si", "mean": 2.7, "tensor": [[2.61, 0, -0.19], [0, 2.65, 0], [-0.12, 0, 2.84]]}, {"site": "O1", "mean": -1.87, "tensor": [[-1.96, 0, -0.13], [0, -1.7, 0], [-0.18, 0, -1.96]]}, {"site": "O2", "mean": -1.9, "tensor": [[-1.66, 0, 0.49], [0, -1.59, 0], [0.51, 0, -2.45]]}, {"site": "O3", "mean": -1.86, "tensor": [[-1.8, -0.2, 0.06], [-0.18, -2.08, 0.02], [0.05, 0.02, -1.71]]}, {"site": "F", "mean": -1.29, "tensor": [[-1.43, 0.12, -0.05], [0.13, -1.16, -0.09], [-0.06, -0.05, -1.29]]}], "infrared_active_frequencies_cm-1": [52, 117, 117, 120, 128, 149, 152, 166, 178, 195, 209, 247, 283, 293, 346, 352, 376, 387, 404, 420, 488, 505, 533, 864, 902, 933, 985], "permittivity_that_each_adds": [1.52, 2.77, 0.71, 0.32, 1.77, 0.79, 0.0, 0.82, 0.69, 0.05, 0.4, 0.58, 0.0, 0.01, 0.0, 0.01, 0.31, 0.31, 0.3, 0.1, 0.05, 0.05, 0.05, 0.0, 0.11, 0.09, 0.12], "other_optical_frequencies_cm-1": [86, 87, 113, 119, 138, 143, 149, 163, 168, 192, 208, 273, 348, 378, 382, 419, 431, 514, 521, 562, 867, 909, 914, 982], "highest_polar_longitudinal_frequency_cm-1": 1054}, "ground_state": {"method": "r²SCAN", "program": "dft", "energy_above_hull_meV_per_atom": 5, "magnetic_order": "none"}, "notes_on_the_results": {"notes": ["Of the 11.9 that the ions add to the mean permittivity, 2.77 comes from the vibration at 117 cm⁻¹ (kinetic energy 51% Sr and 35% O), 1.77 from that at 128 cm⁻¹ (60% Sr and 32% O) and 1.52 from that at 52 cm⁻¹ (49% O, 35% Sr and 16% F). The polar vibrations' mean frequency, weighted by what each adds and taken over inverse squares, is 106 cm⁻¹.", "The lowest optical vibration's kinetic energy is 49% O, 35% Sr and 16% F, and the highest one's 57% O and 42% Si.", "The structure's symmetry forbids piezoelectricity."]}, "run_times": {"this_property": ["r²SCAN DFPT Γ-point phonons, permittivity and Born charges with their ground state (18 atoms, 48 k-points, further k-points of its own for the field's response): 34 s on 16 vCPUs (AMD EPYC)."]}}